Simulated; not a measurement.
{"formula": "SrCrCmZrO6", "space_group": "R3m", "property": "effective masses", "method": {"name": "r²SCAN+U without spin–orbit coupling or phonons, as the bare bands' conductivity masses, averaged over each edge's carriers at 300 K", "program": "The DFT code and BoltzTraP2 26.3.1"}, "notes": ["A carrier's mass is the harmonic mean over directions.", "The distance to the next band is the least at one k-point, among the states within 0.1 eV of the edge.", "The moments are held in their order, which a real crystal may have lost at 300 K. Another order, even of nearly the same energy, can halve or double a heavy mass.", "Values are capped at 50 mₑ. A heavier mass is only rough, and the interpolation's noise can make it far too light.", "These masses can depend strongly on the U, and with the same U two codes differed by a quarter in one of our tests. Real carriers in such a crystal may hop as small polarons, which are left out.", "In reality an actinide's 5f bands are much changed by spin–orbit coupling and by correlation, which are left out, so the figures for any edge that is made of them are only a rough guide.", "The remaining notes are on the crystal's structure and ground state.", "Nearly all the compounds of Cm from which the hull is built are copies of like elements' compounds, so a missing competing phase is likelier than usual.", "In our tests on oxides, the gap in r²SCAN with a U missed measured ones by 0.5 eV on average, and was about as often too wide as too narrow.", "With spin–orbit coupling a gap in r²SCAN+U is usually too narrow, so it needn't be nearer the real one than the gap without.", "r²SCAN+U can choose the wrong magnetic order, or give one to a crystal that really has none."], "caution": "Some of these results are doubtful; see the notes after them.", "values": {"electron_mass_mₑ": "over 50", "electron_masses_by_direction_mₑ": {"in the ab plane": "over 50", "along c": "over 50"}, "electron_density_of_states_mass_mₑ": 33, "effective_density_of_conduction_states_at_300_K_per_cm3": 4.8e+21, "distance_to_the_next_conduction_band_of_its_spin_eV": 0.11, "hole_mass_mₑ": 5.1, "hole_masses_by_direction_mₑ": {"in the ab plane": 3.6, "along c": 33}, "hole_density_of_states_mass_mₑ": 9.0, "effective_density_of_valence_states_at_300_K_per_cm3": 6.8e+20, "distance_to_the_next_valence_band_of_its_spin_eV": 0.1}, "structure": {"cell": {"a": 5.608, "c": 14.257}, "sites": [["Sr", "3a", 0, 0, 0], ["Cr", "3a", 0, 0, 0.2401], ["Cm", "3a", 0, 0, 0.5231], ["Zr", "3a", 0, 0, 0.7467], ["O", "9b", 0.1711, 0.8289, 0.314], ["O", "9b", 0.1723, 0.8277, 0.8248]], "relaxed_in": "r²SCAN+U (U = 1 eV on Cr)", "starting_structure": "a guess, made by putting other elements into another crystal's structure, with its cell estimated from like compounds, by learned potentials and a fit to DFT's volumes"}, "ground_state": {"method": "r²SCAN+U", "program": "dft", "energy_above_hull_meV_per_atom": 117, "magnetic_order": "antiferromagnetic"}, "notes_on_the_results": {"notes": ["Electrons: 100 mₑ in the ab plane and 580 along c, with a harmonic mean of 140. Their density-of-states mass, with all bands and valleys, is 33.2 mₑ. At the edge's own wavevector, the next band of its spin lies 0.16 eV higher. Among the states within 0.1 eV of the edge, that vertical distance falls to about 0.11 eV.", "HSE06 puts a band edge in another valley, so the masses may differ from these.", "The gap of these bands, 2.67 eV, is well under HSE06's, 4.49, so their edges may be other states than the real ones, or have other shapes.", "The magnetic cell is twice as large as the crystal's primitive cell. That folds the bands, so the next band can be the same one, brought from another wavevector.", "The remaining notes are on the crystal's structure and ground state.", "The crystal's relaxation began in space group F-43m with 10 atoms in the primitive cell, and didn't keep that symmetry."], "on_the_method": {"known_error": "We have no test on magnets or on bands as narrow as its electrons' and holes', whose masses depend strongly on the functional and the U, and whose real carriers often hop as small polarons."}}, "run_times": {"this_property": ["r²SCAN+U single point with band energies, 4 runs (20 atoms, 256 k-points, spin-polarised): from 1.9 min (bands at 32 k-points) to 4.4 min (bands at 320 k-points) on 16 vCPUs (Intel Xeon), summing to 12 min.", "BoltzTraP2, band interpolation and Boltzmann transport (20 atoms, 20 bands, 168 irreducible k-points): 12 s on 4 vCPUs (AMD EPYC).", "Together these used 3.3 vCPU-hours."]}}